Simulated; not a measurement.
{"formula": "Co2TiSn", "space_group": "Fm-3m", "property": "relaxed structure and ground state", "method": {"name": "r²SCANh", "program": "dft", "in_general": "The crystal is relaxed with density functional theory in a plane-wave PAW code, using r²SCANh, a hybrid of r²SCAN with a tenth of exact exchange, with spin. DFT starts from a learned potential's guess (PET-MAD or PET-OMat) where that lies near the starting structure, and from the starting structure too where the guess goes far. A few collinear magnetic orders are tried wherever a moment survives, and the relaxation keeps the starting symmetry unless such an order lowers it. All this is at 0 K, for perfectly ordered crystals, without zero-point energy, spin–orbit coupling, a Hubbard U or long-range dispersion forces. Here r²SCAN relaxes each crystal first and searches its magnetic orders. r²SCANh then relaxes it again on a coarser k-mesh, and its energy is corrected to the usual mesh by the change that r²SCAN shows between the two. That leaves an error of about 2 meV per atom in an insulator, and up to 20 in a metal. Where both functionals give a crystal no moments and a gap of over 0.15 eV, and r²SCAN shows that the coarser mesh displaces its structure, that is corrected in the same way.", "caveats": ["In a magnetic alloy or element, r²SCANh has several states of the d orbitals, and one of lower symmetry may lie below this one. In our tests in HSE06 one did in four of eight such metals, by 0.04 to 0.21 eV per atom. Opposed spins can themselves lower the symmetry and reach such a state, so the difference between the two orders may be off by as much.", "The hcp Co that was compared keeps the crystal's symmetry. In our tests in HSE06, a state of its d orbitals with lower symmetry lay up to 0.11 eV per atom below that, though still above fcc Co."]}, "notes": ["In a magnetic alloy or element, r²SCANh has several states of the d orbitals, and one of lower symmetry may lie below this one. In our tests in HSE06 one did in four of eight such metals, by 0.04 to 0.21 eV per atom. Opposed spins can themselves lower the symmetry and reach such a state, so the difference between the two orders may be off by as much.", "r²SCANh began from r²SCAN's result, and ran on a coarser k-mesh. Its energy is corrected to the usual mesh by the change that r²SCAN shows between the two, which in a metal leaves it uncertain by 5 to 20 meV per atom.", "The hcp Co that was compared keeps the crystal's symmetry. In our tests in HSE06, a state of its d orbitals with lower symmetry lay up to 0.11 eV per atom below that, though still above fcc Co."], "values": {"volume_Å3_per_atom": 13.95, "density_g_per_cm3": 8.46, "band_gap_eV": 0.0, "magnetic_order": "ferromagnetic", "net_spin_moment_μB_per_formula_unit": 2.0, "largest_atomic_spin_moment_μB": 1.45}, "structure": {"cell": {"a": 6.066}, "sites": [["Co", "8c", 0.25, 0.25, 0.25], ["Ti", "4a", 0, 0, 0], ["Sn", "4b", 0.5, 0.5, 0.5]], "relaxed_in": "r²SCANh", "starting_structure": "a measured one from the Crystallography Open Database", "before_relaxation": {"space_group": "Fm-3m", "cell": {"a": 6.076}, "sites": [["Co", "8c", 0.25, 0.25, 0.25], ["Ti", "4a", 0, 0, 0], ["Sn", "4b", 0.5, 0.5, 0.5]]}}, "measured": ["Measured at an unlisted temperature: a = 6.076 Å (Journal of Magnetism and Magnetic Materials 30, 374, 1983; COD 1525529). The relaxed volume is 0.5% smaller."], "notes_on_the_results": {"notes": ["Relaxed Co₂TiSn: space group Fm-3m, 4 atoms in the primitive cell, 13.95 Å³ per atom, 8.46 g/cm³", "Neighbours: Co has 4 Sn at 2.63 Å, 4 Ti at 2.63 Å and 6 Co at 3.03 Å. Ti has 8 Co at 2.63 Å and 6 Sn at 3.03 Å. Sn has 8 Co at 2.63 Å and 6 Ti at 3.03 Å.", "Formation energy: −0.404 eV per atom, from ferromagnetic fcc Co (space group Fm-3m; r²SCANh puts this form 136 meV per atom lower than hcp Co), hcp Ti (space group P6_3/mmc) and grey Sn (space group Fd-3m).", "Magnetism: ferromagnetic, with a net moment of 2.00 μB per formula unit (μ₀M = 0.418 T). The moments within atomic spheres, whose radii are about 0.4 of each atom's shortest bond and so grow with it, are Co 1.45, Ti −0.47 μB. The opposed moments on Ti are too small to count in the order's name, and over 0.5 μB they would make it ferrimagnetic. r²SCAN searched the magnetic orders from eight collinear starts, and its best with opposed spins was then relaxed in r²SCANh too. In r²SCANh that lies 104 meV per Co above parallel spins, give or take 40 on these k-meshes. In r²SCAN itself, the best order with opposed spins lies 122 meV per Co above parallel spins.", "r²SCAN had relaxed the crystal to 13.88 Å³ per atom.", "Band gap (r²SCANh): none, so it is a metal."]}, "run_times": {"this_calculation": ["r²SCAN single point, 13 runs: from 3 s (4 atoms, 8×8×8 k-mesh, light settings) to 17 s (8 atoms, 768 k-points, spin-polarised) on 4 vCPUs (AMD EPYC), summing to 1.7 min.", "r²SCAN single point, 2 runs (spin-polarised): 11 s (8 atoms, 864 k-points) and 12 s (16 atoms, 384 k-points) on 16 vCPUs (AMD EPYC).", "r²SCAN relaxation (4 atoms, 9×9×9 k-mesh, spin-polarised, 4 steps): 8 s on 4 vCPUs (AMD EPYC).", "r²SCAN relaxation, 5 runs (spin-polarised): from 18 s (8 atoms, 392 k-points, 5 steps) to 54 s (16 atoms, 243 k-points, 6 steps) on 16 vCPUs, summing to 2.4 min.", "r²SCAN single point (4 atoms, 8×8×8 k-mesh, spin-polarised, light settings): 4 s on 4 vCPUs (AMD EPYC).", "r²SCANh single point, 6 runs (spin-polarised): from 43 s (4 atoms, 432 k-points) to 5.2 min (8 atoms, 216 k-points) on 16 vCPUs, summing to 14 min.", "r²SCANh relaxation, 2 runs (spin-polarised, 4 steps): 4.4 min (4 atoms, 432 k-points) and 5.3 min (8 atoms, 216 k-points) on 16 vCPUs.", "Together these used 7.1 vCPU-hours."]}}